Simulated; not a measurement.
{"formula": "SrP3", "space_group": "C2/m", "property": "Seebeck coefficient against doping and temperature", "of": {"carriers": "electrons"}, "method": {"name": "Boltzmann equation at a constant relaxation time, on HSE06's bands with spin–orbit coupling, as our own script fitted them to its levels and r²SCAN's", "program": "The DFT code and BoltzTraP2 26.3.1", "known_error": "In our tests on 16 doped crystals with gaps under 1 eV in r²SCAN, it missed 66 measured coefficients by 20 μV/K in the median, and nine in ten by under 70. Our checks add no k-points between the lines that a note describes, so a value can occasionally be off by several times what they show, above all where many bands cross near an edge, as in a supercell."}, "notes": ["Each mass is that of one parabolic band with as many electrons and the same conductivity or Seebeck coefficient. Those are of the electrons alone, and count the undoped crystal's own among them.", "The values without an axis are for grains of all orientations side by side. In so low a symmetry the axes are the conductivity's principal ones, which are found anew at each doping and temperature.", "While one sign of carrier conducts, the coefficient depends on how the relaxation time changes with energy, and not on its length. The second set of values has scattering in proportion to the density of states, which in doped crystals missed measurements by more, nearly always falling short, and sometimes had the wrong sign.", "Doping only moves the Fermi level in the static crystal's bands, which is crude at 10²¹ per cm³. Phonon drag and polarons are left out, and whether the crystal can be so doped or so heated isn't calculated."], "caution": "Some of these results are doubtful; see the notes after them.", "structure": {"cell": {"a": 11.533, "b": 7.442, "c": 8.612, "beta": 103.82}, "sites": [["Sr", "4i", 0.0423, 0, 0.2401], ["Sr", "4i", 0.2933, 0, 0.7234], ["P", "4i", 0.3275, 0, 0.3396], ["P", "4i", 0.4154, 0, 0.1338], ["P", "8j", 0.0976, 0.263, 0.5235], ["P", "8j", 0.1513, 0.2476, 0.987]], "relaxed_in": "r²SCAN", "starting_structure": "a calculated one from the Materials Project"}, "values": {"net_doping_per_cm3": [1e+18, 1e+19, 1e+20, 1e+21], "seebeck_coefficient_microvolt_per_K": {"300 K": [-430, -242, -105, -24], "600 K": [-550, -355, -181, -51], "900 K": [-534, -417, -230, -78]}, "seebeck_coefficient_with_scattering_by_density_of_states_microvolt_per_K": {"300 K": [-365, -175, -45, -14], "600 K": [-464, -269, -105, -25], "900 K": [-498, -333, -155, -39]}, "seebeck_coefficient_by_axis_microvolt_per_K": {"best conducting": {"300 K": [-424, -234, -96, -30], "600 K": [-540, -345, -173, -59], "900 K": [-495, -412, -228, -85]}, "second": {"300 K": [-423, -234, -112, -13], "600 K": [-546, -356, -211, -40], "900 K": [-620, -445, -250, -71]}, "third": {"300 K": [-485, -300, -128, -22], "600 K": [-594, -390, -165, -41], "900 K": [-557, -398, -209, -62]}}, "conductivity_over_relaxation_time_1e18_per_ohm_m_s": {"300 K": [0.069, 0.69, 6.5, 48], "600 K": [0.065, 0.64, 6.2, 46], "900 K": [0.068, 0.59, 5.7, 44]}, "conductivity_over_relaxation_time_by_axis_1e18_per_ohm_m_s": {"best conducting": {"300 K": [0.14, 1.3, 12, 82], "600 K": [0.12, 1.2, 11, 80], "900 K": [0.12, 1.0, 9.8, 78]}, "second": {"300 K": [0.049, 0.48, 4.4, 40], "600 K": [0.042, 0.42, 4.5, 39], "900 K": [0.046, 0.42, 4.4, 37]}, "third": {"300 K": [0.023, 0.24, 3.6, 21], "600 K": [0.035, 0.35, 3.4, 20], "900 K": [0.036, 0.32, 3.0, 19]}}, "undoped_seebeck_coefficient_microvolt_per_K": {"600 K": -183, "900 K": -145}, "undoped_seebeck_coefficient_with_scattering_by_density_of_states_microvolt_per_K": {"600 K": -620, "900 K": -381}, "undoped_seebeck_coefficient_by_axis_microvolt_per_K": {"best conducting": {"600 K": -5, "900 K": 7}, "second": {"600 K": -421, "900 K": -444}, "third": {"600 K": -876, "900 K": -547}}, "undoped_conductivity_over_relaxation_time_1e18_per_ohm_m_s": {"600 K": 0.00076, "900 K": 0.03}, "undoped_conductivity_over_relaxation_time_by_axis_1e18_per_ohm_m_s": {"best conducting": {"600 K": 0.0016, "900 K": 0.063}, "second": {"600 K": 0.00041, "900 K": 0.015}, "third": {"600 K": 0.00027, "900 K": 0.013}}, "undoped_carriers_of_each_sign_per_cm3": {"600 K": 7100000000000000.0, "900 K": 3.2e+17}, "fermi_level_above_the_conduction_band_bottom_eV": {"300 K": [-0.06, 0.01, 0.11, 0.38], "600 K": [-0.19, -0.06, 0.08, 0.37], "900 K": [-0.34, -0.16, 0.04, 0.36]}, "conductivity_mass_in_electron_masses": {"300 K": [0.41, 0.41, 0.43, 0.59], "600 K": [0.44, 0.44, 0.46, 0.61], "900 K": [0.47, 0.48, 0.49, 0.63]}, "seebeck_mass_in_electron_masses": {"300 K": [0.61, 0.63, 0.83, 0.8], "600 K": [0.78, 0.79, 0.87, 0.87], "900 K": [0.86, 0.86, 0.89, 0.9]}, "highest_power_factor_over_relaxation_time_1e10_W_per_m_K2_s": {"300 K": 7.8, "600 K": 22, "900 K": 37}, "doping_at_that_power_factor_per_cm3": {"300 K": 2e+20, "600 K": 2e+20, "900 K": 3e+20}, "seebeck_coefficient_at_that_power_factor_microvolt_per_K": {"300 K": -78, "600 K": -130, "900 K": -150}, "with_a_coefficient_of_at_least_100_microvolt_per_K": {"highest_power_factor_over_relaxation_time_1e10_W_per_m_K2_s": {"300 K": 7.4}, "doping_at_that_power_factor_per_cm3": {"300 K": 1e+20}, "seebeck_coefficient_at_that_power_factor_microvolt_per_K": {"300 K": -101}}, "gap_of_these_bands_eV": 0.96}, "ground_state": {"method": "r²SCAN", "program": "dft", "energy_above_hull_meV_per_atom": 0, "magnetic_order": "none"}, "notes_on_the_results": {"notes": ["The bands are r²SCAN's, corrected by a fit to HSE06's own levels at 37 k-points. Near the edges the fit misses a point that is left out of it by about 2 meV, on average.", "The bands have a gap of 0.96 eV, against a gap of 0.58 eV in r²SCAN with spin–orbit coupling. HSE06 was made self-consistent on a thin k-mesh, which can widen a narrow gap by about 0.05 eV.", "Within 0.3 eV of their bottom, the conduction bands have minima at Γ (one valley) and at the zone-boundary point k = (1, 0, −0.5) (one valley, 0.08 eV higher). Here k is in the reciprocal axes of the conventional cell. Valleys with a barrier of under 15 meV between them count as one. Where two bands cross, the interpolation can make the crossing look like a valley.", "The sums count the calculated bands' states within 1.2 eV of the band edges, with BoltzTraP2's limit on the Fermi function's argument (fd._FD_XMAX) set to 60. For the second set, our script finds the mean squared velocity at each energy in bins of 0.005 meV, on up to eight randomly shifted k-meshes.", "BoltzTraP2 interpolated the bands from 876 k-points that symmetry leaves distinct, and misses further points near the edges by about 1 meV. The crystal's lattice planes lie up to 8.4 Å apart, so each k-point near a band edge was put on a line of 16 across the zone, at right angles to those planes. As a check, the sums were repeated with lines of half as many, and with a Fourier series that is smoother from one line to the next, each time with other random shifts. That changes the given tables of Seebeck coefficients and conductivities by 1% or less, with a coefficient's size taken as at least 86 μV/K and at most 500.", "The undoped crystal's own electrons and holes change the coefficient by 10 μV/K or more up to 10¹⁸ per cm³ at 900 K, and the second set's often at heavier doping and lower temperature too. Those values hang on the gap, and on giving electrons and holes the same relaxation time.", "The undoped values hang on the gap, and the coefficient above all on the assumption that electrons and holes have the same relaxation time. At 600 K they hold only for a perfect crystal, since a real one's defects can outnumber so few carriers. At 300 K so few carriers cross the gap that they aren't given.", "The highest power factor is sought among the dopings of 10¹⁷ to 10²¹ per cm³ that give the coefficient the carriers' own sign, and leave the Fermi level within 0.5 eV of the gap. At 300 K its coefficient is under 100 μV/K in size, so the carriers' own conduction of heat would leave a poor thermoelectric.", "The remaining notes are on the crystal's structure and ground state.", "At its size, the gap in r²SCAN is typically 20 to 40% too narrow, by our tests, and can be under half the real one."]}, "run_times": {"this_property": ["r²SCAN+SOC single point with band energies, 6 runs (16 atoms, 60 k-points): from 17 s (bands at 7 k-points) to 72 s (bands at 127 k-points) on 16 vCPUs, summing to 4.5 min.", "Gaussian-process model of a hybrid's correction to the bands, 3 runs: 2 s each on 4 vCPUs (AMD EPYC), summing to 6 s.", "HSE06+SOC single point with band energies, 2 runs (16 atoms, 16 k-points, light settings): 80 s (bands at 12 k-points) and 1.7 min (bands at 18 k-points) on 16 vCPUs (AMD EPYC).", "r²SCAN+SOC single point with band energies, 4 runs (16 atoms, 60 k-points): from 66 s to 2.4 min (both of those: bands at 114 k-points) on 16 vCPUs (Intel Xeon), summing to 7.0 min.", "BoltzTraP2, band interpolation and Boltzmann transport, 3 runs (16 atoms, 10 bands): from 21 s (720 irreducible k-points) to 26 s (876 irreducible k-points) on 4 vCPUs (Intel Xeon), summing to 71 s.", "BoltzTraP2, band interpolation and search for valleys (16 atoms, 10 bands, 425 irreducible k-points): 6 s on 4 vCPUs (Intel Xeon).", "Together these used 4.0 vCPU-hours."]}}